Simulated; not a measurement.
{"material": "amorphous Si₀.₇Nb₀.₃O₂.₁₅ on 4H-SiC", "family": "amorphous insulators on GaN and silicon carbide", "design": {"channel": "4H-SiC", "host": "Si", "guest": "Nb", "share": 0.3, "nitrogen": 0}, "what": "one periodic stack of amorphous Si₀.₇Nb₀.₃O₂.₁₅ and 4H-SiC(0001), with two interfaces", "formula": "Nb10C120H24O83Si143", "method": "Quenched from the melt with the learned potential PET-MAD, and partly relaxed in r²SCAN with the channel's inner planes held. The barriers use this stack's line-up, HSE06 edges for the channel, and dielectric-dependent PBE0 edges for the vibrating glass. The channel is two mirrored halves, whose backs are capped with hydrogen and face each other across a gap.", "check_against_measurements": {"summary": "Barriers for holes were compared with 18 photoemission values from three groups, mostly of simple oxides on GaN. A change of insulator within one group's values was 0.63 eV off, against 1.03 eV for predicting no change, but among the metal oxides alone it was hardly better than predicting no change. Barriers for electrons failed the same check (1.6 eV off, no better than no change), and oxynitrides, the interface's own dipole and the other properties are unchecked.", "properties": {"barrier for holes": {"bar": "missed, with an error in a change of 0.63 eV, where 0.5 was allowed and predicting no change gives 1.03", "least_change_taken_as_resolved": "0.65 eV"}}, "failed": {"barrier for electrons": "an error in a change of 1.63 eV, against a bar of 0.50 and 1.60 for predicting no change"}}, "known_limit": "Against 12 measured cases on GaN and SiC, ten of this method's conduction edges were within about 0.8 eV, as often high as low. MgO's was about 3 eV too low, and that of an oxide of Al and Ti 1.5 eV too high. So a change in the barrier for electrons between insulators was no better than predicting none.", "caveats": ["By our own rule, a cell is partly crystallised if its cations' strongest Bragg peak is over half a perfect crystal's. Glassy ones have 0.15 to 0.4 of it, and some lie between.", "The hybrid's gaps of these glasses can miss those of real films by about 2 eV either way. Silica's is 9.9 eV against a measured 8.9 (Afanas'ev and Stesmans, 2000), and MgO's barriers on GaN are 2.3 eV for holes and 0.1 for electrons, against a measured 1.2 and 2.8 (Supardan and colleagues, 2019)."], "against_photoemission": "This very pair wasn't compared. In the check's SiO₂ on 4H-SiC, the insulator's conduction edge over the channel's valence edge is 0.13 eV above one group's measured value, and the barrier for holes is 0.88 eV above one group's measured value. This design may miss by another amount.", "quench_ps": 13.8, "partly_crystallised": false, "strongest_bragg_peak_of_the_cations": 0.331, "barriers_ev": {"electrons": 1.486, "holes": 2.94}, "r2scan_gap_at_one_k_point_ev": 1.376, "largest_force_left_ev_angstrom": 0.08, "structure_from_learned_potential": {"lattice_angstrom": [[9.228, 5.328, 0.0], [-9.228, 5.328, 0.0], [0.0, 0.0, 48.911]], "sites_fractional": [["Si", 0.996, 0.4992, 0.5599], ["Si", 0.1698, 0.8369, 0.56], ["Si", 0.0031, 0.0064, 0.5602], ["Si", 0.1662, 0.3335, 0.5597], ["Si", 0.3325, 0.6702, 0.5579], ["Si", 0.3311, 0.1699, 0.5597], ["Si", 0.5002, 0.508, 0.562], ["Si", 0.6655, 0.8447, 0.5621], ["Si", 0.5002, 0.0042, 0.5571], ["Si", 0.6686, 0.3363, 0.5598], ["Si", 0.8338, 0.672, 0.5605], ["Si", 0.833, 0.168, 0.5595], ["C", 0.1627, 0.6669, 0.5471], ["C", 0.3327, 0.0042, 0.5465], ["C", 0.1669, 0.1695, 0.5459], ["C", 0.3329, 0.5021, 0.5478], ["C", 0.5001, 0.8367, 0.5459], ["C", 0.501, 0.3386, 0.549], ["C", 0.6666, 0.6742, 0.5491], ["C", 0.8347, 0.0025, 0.5476], ["C", 0.6674, 0.1701, 0.5465], ["C", 0.8324, 0.5042, 0.5472], ["C", 0.0023, 0.8375, 0.5485], ["C", 0.0001, 0.335, 0.5474], ["Si", 0.1654, 0.6665, 0.5085], ["Si", 0.3327, 0.0006, 0.5083], ["Si", 0.1664, 0.1669, 0.5082], ["Si", 0.3335, 0.5, 0.5089], ["Si", 0.5006, 0.8337, 0.5081], ["Si", 0.5002, 0.3347, 0.5093], ["Si", 0.6664, 0.6682, 0.5096], ["Si", 0.8335, 0.0001, 0.509], ["Si", 0.6669, 0.1673, 0.5082], ["Si", 0.8331, 0.5009, 0.5087], ["Si", 0.0005, 0.8341, 0.5091], ["Si", 0.0001, 0.3334, 0.5087], ["C", 0.1667, 0.5, 0.496], ["C", 0.3333, 0.8333, 0.496], ["C", 0.1667, 1.0, 0.496], ["C", 0.3333, 0.3333, 0.496], ["C", 0.5, 0.6667, 0.496], ["C", 0.5, 0.1667, 0.496], ["C", 0.6667, 0.5, 0.496], ["C", 0.8333, 0.8333, 0.496], ["C", 0.6667, 1.0, 0.496], ["C", 0.8333, 0.3333, 0.496], ["C", 0.0, 0.6667, 0.496], ["C", 0.0, 0.1667, 0.496], ["Si", 0.1667, 0.5, 0.4573], ["Si", 0.3333, 0.8333, 0.4573], ["Si", 0.1667, 1.0, 0.4573], ["Si", 0.3333, 0.3333, 0.4573], ["Si", 0.5, 0.6667, 0.4573], ["Si", 0.5, 0.1667, 0.4573], ["Si", 0.6667, 0.5, 0.4573], ["Si", 0.8333, 0.8333, 0.4573], ["Si", 0.6667, 1.0, 0.4573], ["Si", 0.8333, 0.3333, 0.4573], ["Si", 0.0, 0.6667, 0.4573], ["Si", 0.0, 0.1667, 0.4573], ["C", 0.1667, 0.6667, 0.4444], ["C", 0.3333, 0.0, 0.4444], ["C", 0.1667, 0.1667, 0.4444], ["C", 0.3333, 0.5, 0.4444], ["C", 0.5, 0.8333, 0.4444], ["C", 0.5, 0.3333, 0.4444], ["C", 0.6667, 0.6667, 0.4444], ["C", 0.8333, 0.0, 0.4444], ["C", 0.6667, 0.1667, 0.4444], ["C", 0.8333, 0.5, 0.4444], ["C", 0.0, 0.8333, 0.4444], ["C", 0.0, 0.3333, 0.4444], ["Si", 0.1667, 0.6667, 0.4058], ["Si", 0.3333, 0.0, 0.4058], ["Si", 0.1667, 0.1667, 0.4058], ["Si", 0.3333, 0.5, 0.4058], ["Si", 0.5, 0.8333, 0.4058], ["Si", 0.5, 0.3333, 0.4058], ["Si", 0.6667, 0.6667, 0.4058], ["Si", 0.8333, 0.0, 0.4058], ["Si", 0.6667, 0.1667, 0.4058], ["Si", 0.8333, 0.5, 0.4058], ["Si", 0.0, 0.8333, 0.4058], ["Si", 0.0, 0.3333, 0.4058], ["C", 1.0, 0.5, 0.3931], ["C", 0.1667, 0.8333, 0.3931], ["C", 0.0, 0.0, 0.3931], ["C", 0.1667, 0.3333, 0.3931], ["C", 0.3333, 0.6667, 0.3931], ["C", 0.3333, 0.1667, 0.3931], ["C", 0.5, 0.5, 0.3931], ["C", 0.6667, 0.8333, 0.3931], ["C", 0.5, 1.0, 0.3931], ["C", 0.6667, 0.3333, 0.3931], ["C", 0.8333, 0.6667, 0.3931], ["C", 0.8333, 0.1667, 0.3931], ["Si", 1.0, 0.5, 0.3544], ["Si", 0.1667, 0.8333, 0.3544], ["Si", 0.0, 0.0, 0.3544], ["Si", 0.1667, 0.3333, 0.3544], ["Si", 0.3333, 0.6667, 0.3544], ["Si", 0.3333, 0.1667, 0.3544], ["Si", 0.5, 0.5, 0.3544], ["Si", 0.6667, 0.8333, 0.3544], ["Si", 0.5, 1.0, 0.3544], ["Si", 0.6667, 0.3333, 0.3544], ["Si", 0.8333, 0.6667, 0.3544], ["Si", 0.8333, 0.1667, 0.3544], ["C", 0.1667, 0.6667, 0.3415], ["C", 0.3333, 0.0, 0.3415], ["C", 0.1667, 0.1667, 0.3415], ["C", 0.3333, 0.5, 0.3415], ["C", 0.5, 0.8333, 0.3415], ["C", 0.5, 0.3333, 0.3415], ["C", 0.6667, 0.6667, 0.3415], ["C", 0.8333, 0.0, 0.3415], ["C", 0.6667, 0.1667, 0.3415], ["C", 0.8333, 0.5, 0.3415], ["C", 0.0, 0.8333, 0.3415], ["C", 0.0, 0.3333, 0.3415], ["H", 0.1667, 0.6667, 0.3196], ["H", 0.3333, 0.0, 0.3196], ["H", 0.1667, 0.1667, 0.3196], ["H", 0.3333, 0.5, 0.3196], ["H", 0.5, 0.8333, 0.3196], ["H", 0.5, 0.3333, 0.3196], ["H", 0.6667, 0.6667, 0.3196], ["H", 0.8333, 0.0, 0.3196], ["H", 0.6667, 0.1667, 0.3196], ["H", 0.8333, 0.5, 0.3196], ["H", 0.0, 0.8333, 0.3196], ["H", 0.0, 0.3333, 0.3196], ["Si", 0.0095, 0.5058, 0.9988], ["Si", 0.1671, 0.8345, 0.0028], ["Si", 0.0122, 0.0047, 0.9974], ["Si", 0.1622, 0.3313, 0.0006], ["Si", 0.3337, 0.665, 0.0016], ["Si", 0.3364, 0.1717, 0.0013], ["Si", 0.4962, 0.5, 0.0011], ["Si", 0.6683, 0.8269, 0.9994], ["Si", 0.4904, 0.9953, 0.9973], ["Si", 0.6732, 0.3436, 0.9977], ["Si", 0.8404, 0.6681, 0.0012], ["Si", 0.8268, 0.1621, 0.997], ["C", 0.1693, 0.668, 0.0141], ["C", 0.3343, 0.0025, 0.0136], ["C", 0.1681, 0.1687, 0.0134], ["C", 0.3299, 0.4973, 0.0139], ["C", 0.5029, 0.8349, 0.0117], ["C", 0.5049, 0.3373, 0.0124], ["C", 0.6684, 0.6636, 0.0134], ["C", 0.8373, 0.9995, 0.0099], ["C", 0.6616, 0.1665, 0.0095], ["C", 0.8401, 0.5011, 0.0127], ["C", 0.0014, 0.8373, 0.0133], ["C", 0.9943, 0.3312, 0.0117], ["Si", 0.1666, 0.6662, 0.0521], ["Si", 0.3342, 0.0007, 0.0518], ["Si", 0.1663, 0.1666, 0.0516], ["Si", 0.3325, 0.4992, 0.052], ["Si", 0.5008, 0.8344, 0.051], ["Si", 0.5015, 0.3342, 0.0513], ["Si", 0.667, 0.6661, 0.0517], ["Si", 0.8347, 0.0003, 0.0502], ["Si", 0.6655, 0.1667, 0.0501], ["Si", 0.8346, 0.4996, 0.0513], ["Si", 0.9999, 0.8347, 0.0517], ["Si", 0.9981, 0.3327, 0.0509], ["C", 0.1667, 0.5, 0.0642], ["C", 0.3333, 0.8333, 0.0642], ["C", 0.1667, 1.0, 0.0642], ["C", 0.3333, 0.3333, 0.0642], ["C", 0.5, 0.6667, 0.0642], ["C", 0.5, 0.1667, 0.0642], ["C", 0.6667, 0.5, 0.0642], ["C", 0.8333, 0.8333, 0.0642], ["C", 0.6667, 1.0, 0.0642], ["C", 0.8333, 0.3333, 0.0642], ["C", 0.0, 0.6667, 0.0642], ["C", 0.0, 0.1667, 0.0642], ["Si", 0.1667, 0.5, 0.103], ["Si", 0.3333, 0.8333, 0.103], ["Si", 0.1667, 1.0, 0.103], ["Si", 0.3333, 0.3333, 0.103], ["Si", 0.5, 0.6667, 0.103], ["Si", 0.5, 0.1667, 0.103], ["Si", 0.6667, 0.5, 0.103], ["Si", 0.8333, 0.8333, 0.103], ["Si", 0.6667, 1.0, 0.103], ["Si", 0.8333, 0.3333, 0.103], ["Si", 0.0, 0.6667, 0.103], ["Si", 0.0, 0.1667, 0.103], ["C", 0.1667, 0.6667, 0.1159], ["C", 0.3333, 0.0, 0.1159], ["C", 0.1667, 0.1667, 0.1159], ["C", 0.3333, 0.5, 0.1159], ["C", 0.5, 0.8333, 0.1159], ["C", 0.5, 0.3333, 0.1159], ["C", 0.6667, 0.6667, 0.1159], ["C", 0.8333, 0.0, 0.1159], ["C", 0.6667, 0.1667, 0.1159], ["C", 0.8333, 0.5, 0.1159], ["C", 0.0, 0.8333, 0.1159], ["C", 0.0, 0.3333, 0.1159], ["Si", 0.1667, 0.6667, 0.1544], ["Si", 0.3333, 0.0, 0.1544], ["Si", 0.1667, 0.1667, 0.1544], ["Si", 0.3333, 0.5, 0.1544], ["Si", 0.5, 0.8333, 0.1544], ["Si", 0.5, 0.3333, 0.1544], ["Si", 0.6667, 0.6667, 0.1544], ["Si", 0.8333, 0.0, 0.1544], ["Si", 0.6667, 0.1667, 0.1544], ["Si", 0.8333, 0.5, 0.1544], ["Si", 0.0, 0.8333, 0.1544], ["Si", 0.0, 0.3333, 0.1544], ["C", 1.0, 0.5, 0.1672], ["C", 0.1667, 0.8333, 0.1672], ["C", 0.0, 0.0, 0.1672], ["C", 0.1667, 0.3333, 0.1672], ["C", 0.3333, 0.6667, 0.1672], ["C", 0.3333, 0.1667, 0.1672], ["C", 0.5, 0.5, 0.1672], ["C", 0.6667, 0.8333, 0.1672], ["C", 0.5, 1.0, 0.1672], ["C", 0.6667, 0.3333, 0.1672], ["C", 0.8333, 0.6667, 0.1672], ["C", 0.8333, 0.1667, 0.1672], ["Si", 1.0, 0.5, 0.2059], ["Si", 0.1667, 0.8333, 0.2059], ["Si", 0.0, 0.0, 0.2059], ["Si", 0.1667, 0.3333, 0.2059], ["Si", 0.3333, 0.6667, 0.2059], ["Si", 0.3333, 0.1667, 0.2059], ["Si", 0.5, 0.5, 0.2059], ["Si", 0.6667, 0.8333, 0.2059], ["Si", 0.5, 1.0, 0.2059], ["Si", 0.6667, 0.3333, 0.2059], ["Si", 0.8333, 0.6667, 0.2059], ["Si", 0.8333, 0.1667, 0.2059], ["C", 0.1667, 0.6667, 0.2188], ["C", 0.3333, 0.0, 0.2188], ["C", 0.1667, 0.1667, 0.2188], ["C", 0.3333, 0.5, 0.2188], ["C", 0.5, 0.8333, 0.2188], ["C", 0.5, 0.3333, 0.2188], ["C", 0.6667, 0.6667, 0.2188], ["C", 0.8333, 0.0, 0.2188], ["C", 0.6667, 0.1667, 0.2188], ["C", 0.8333, 0.5, 0.2188], ["C", 0.0, 0.8333, 0.2188], ["C", 0.0, 0.3333, 0.2188], ["H", 0.1667, 0.6667, 0.2407], ["H", 0.3333, 0.0, 0.2407], ["H", 0.1667, 0.1667, 0.2407], ["H", 0.3333, 0.5, 0.2407], ["H", 0.5, 0.8333, 0.2407], ["H", 0.5, 0.3333, 0.2407], ["H", 0.6667, 0.6667, 0.2407], ["H", 0.8333, 0.0, 0.2407], ["H", 0.6667, 0.1667, 0.2407], ["H", 0.8333, 0.5, 0.2407], ["H", 0.0, 0.8333, 0.2407], ["H", 0.0, 0.3333, 0.2407], ["O", 0.8142, 0.8078, 0.8192], ["O", 0.736, 0.7541, 0.8881], ["Si", 0.83, 0.3912, 0.6125], ["Si", 0.2925, 0.8968, 0.947], ["Si", 0.3127, 0.2765, 0.6605], ["O", 0.4811, 0.1795, 0.8582], ["O", 0.6943, 0.3822, 0.9643], ["O", 0.6926, 0.1248, 0.7981], ["O", 0.6781, 0.6532, 0.6358], ["O", 0.0663, 0.5975, 0.7765], ["O", 0.914, 0.6324, 0.7453], ["O", 0.368, 0.1752, 0.6741], ["O", 0.1975, 0.8591, 0.6776], ["O", 0.8631, 0.5389, 0.9188], ["O", 0.1663, 0.8348, 0.97], ["Si", 0.9471, 0.6612, 0.7788], ["O", 0.842, 0.6794, 0.5938], ["O", 0.5614, 0.101, 0.6446], ["Si", 0.6604, 0.9509, 0.8548], ["O", 0.8157, 0.5651, 0.7989], ["O", 0.1607, 0.6558, 0.6433], ["O", 0.5855, 0.3717, 0.8993], ["O", 0.266, 0.3573, 0.6829], ["Si", 0.2073, 0.1055, 0.9457], ["Si", 0.3023, 0.8361, 0.6995], ["O", 0.3097, 0.1682, 0.593], ["O", 0.7367, 0.181, 0.6899], ["O", 0.0172, 0.1962, 0.7085], ["O", 0.0363, 0.3864, 0.6736], ["Si", 0.5063, 0.5487, 0.6283], ["Nb", 0.6891, 0.0403, 0.6217], ["O", 0.6683, 0.851, 0.7808], ["O", 0.0676, 0.9789, 0.8347], ["Nb", 0.7871, 0.0584, 0.7781], ["O", 0.8023, 0.1438, 0.9638], ["O", 0.212, 0.2307, 0.9262], ["Si", 0.6434, 0.8201, 0.9039], ["O", 0.0537, 0.0217, 0.9641], ["Si", 0.5758, 0.6452, 0.9481], ["O", 0.9101, 0.2556, 0.7587], ["Si", 0.7785, 0.5338, 0.9462], ["O", 0.5773, 0.5898, 0.8046], ["Nb", 0.5346, 0.1533, 0.6781], ["O", 0.6918, 0.1616, 0.9141], ["O", 0.8595, 0.6653, 0.9683], ["O", 0.6613, 0.8783, 0.5946], ["Si", 0.1264, 0.3144, 0.9347], ["O", 0.8252, 0.5095, 0.6335], ["Si", 0.6506, 0.7628, 0.8091], ["O", 0.9738, 0.4793, 0.5933], ["Si", 0.1945, 0.6012, 0.9464], ["O", 0.1683, 0.3134, 0.5931], ["O", 0.795, 0.4013, 0.8703], ["Si", 0.1305, 0.3608, 0.697], ["O", 0.7552, 0.9585, 0.922], ["O", 0.8282, 0.9968, 0.8592], ["O", 0.9368, 0.7145, 0.8716], ["O", 0.5762, 0.3361, 0.8081], ["Nb", 0.7629, 0.5678, 0.8856], ["O", 0.7722, 0.9925, 0.6454], ["O", 0.2056, 0.7503, 0.7256], ["O", 0.4417, 0.994, 0.7039], ["Si", 0.0739, 0.7261, 0.6603], ["Si", 0.1689, 0.1713, 0.6064], ["O", 0.2475, 0.7511, 0.9292], ["Nb", 0.5403, 0.1519, 0.8225], ["O", 0.3989, 0.6037, 0.6403], ["O", 0.821, 0.1662, 0.5926], ["O", 0.7229, 0.0168, 0.7385], ["O", 0.6763, 0.535, 0.8489], ["Si", 0.8284, 0.6628, 0.6267], ["O", 0.0497, 0.0018, 0.8942], ["O", 0.0183, 0.8322, 0.7859], ["O", 0.9805, 0.7768, 0.6414], ["Si", 0.9744, 0.9236, 0.8072], ["O", 0.9637, 0.6018, 0.6812], ["O", 0.0253, 0.0286, 0.5937], ["O", 0.3259, 0.653, 0.9685], ["O", 0.448, 0.3929, 0.6422], ["O", 0.2025, 0.8428, 0.5936], ["Nb", 0.6348, 0.2459, 0.8845], ["O", 0.3372, 0.1817, 0.9684], ["O", 0.4493, 0.9706, 0.9638], ["O", 0.6593, 0.7921, 0.9667], ["Nb", 0.8514, 0.1919, 0.7231], ["O", 0.4131, 0.8487, 0.6334], ["Nb", 0.0539, 0.5693, 0.7385], ["O", 0.9523, 0.0473, 0.7912], ["O", 0.0428, 0.5277, 0.9652], ["O", 0.2618, 0.0072, 0.9292], ["O", 0.3349, 0.6933, 0.5909], ["O", 0.5656, 0.8702, 0.8818], ["Si", 0.6621, 0.506, 0.8162], ["O", 0.6731, 0.5887, 0.9321], ["O", 0.1924, 0.4823, 0.9255], ["O", 0.18, 0.1814, 0.639], ["Si", 0.3484, 0.8414, 0.6033], ["O", 0.39, 0.0181, 0.8069], ["O", 0.9663, 0.2298, 0.922], ["Si", 0.7997, 0.1223, 0.9306], ["O", 0.143, 0.3232, 0.9678], ["O", 0.481, 0.5082, 0.9679], ["Nb", 0.8579, 0.3966, 0.6749], ["O", 0.6857, 0.3343, 0.5932], ["O", 0.6522, 0.096, 0.8504], ["Nb", 0.944, 0.905, 0.8677], ["O", 0.3527, 0.7321, 0.6834], ["O", 0.4965, 0.5237, 0.5952], ["O", 0.5156, 0.6941, 0.9224], ["O", 0.8243, 0.2845, 0.6367], ["O", 0.1603, 0.4753, 0.7215], ["O", 0.6614, 0.3586, 0.6778], ["Si", 0.3285, 0.6971, 0.6512], ["O", 0.8875, 0.4013, 0.7167], ["O", 0.4873, 0.9922, 0.591], ["O", 0.585, 0.8296, 0.8306]]}, "structure_after_r2scan": {"lattice_angstrom": [[9.228, 5.328, 0.0], [-9.228, 5.328, 0.0], [0.0, 0.0, 48.911]], "sites_fractional": [["Si", 0.9973, 0.4966, 0.5599], ["Si", 0.1698, 0.8345, 0.5605], ["Si", 0.0021, 0.004, 0.5603], ["Si", 0.1663, 0.3316, 0.5599], ["Si", 0.3327, 0.6675, 0.5581], ["Si", 0.331, 0.1678, 0.5598], ["Si", 0.5014, 0.5062, 0.5623], ["Si", 0.6665, 0.8442, 0.5623], ["Si", 0.4996, 0.002, 0.5572], ["Si", 0.6681, 0.3345, 0.5601], ["Si", 0.8353, 0.668, 0.5612], ["Si", 0.8324, 0.1688, 0.5596], ["C", 0.1633, 0.6652, 0.5473], ["C", 0.3325, 0.0024, 0.5468], ["C", 0.1667, 0.1675, 0.5461], ["C", 0.3336, 0.5003, 0.5481], ["C", 0.5, 0.8347, 0.5461], ["C", 0.5008, 0.337, 0.5492], ["C", 0.6686, 0.673, 0.5498], ["C", 0.835, 0.003, 0.548], ["C", 0.6663, 0.1682, 0.5465], ["C", 0.8331, 0.5018, 0.5473], ["C", 0.0019, 0.8353, 0.5489], ["C", 0.0007, 0.3332, 0.5472], ["Si", 0.1653, 0.6661, 0.5087], ["Si", 0.3326, 0.0003, 0.5084], ["Si", 0.1663, 0.1666, 0.5083], ["Si", 0.3335, 0.4997, 0.509], ["Si", 0.5006, 0.8334, 0.5082], ["Si", 0.5002, 0.3343, 0.5094], ["Si", 0.6669, 0.6681, 0.5098], ["Si", 0.8336, 0.0004, 0.5091], ["Si", 0.6666, 0.1669, 0.5083], ["Si", 0.8332, 0.5004, 0.5088], ["Si", 0.0006, 0.8336, 0.5093], ["Si", 0.0002, 0.3329, 0.5087], ["C", 0.1667, 0.5, 0.496], ["C", 0.3333, 0.8333, 0.496], ["C", 0.1667, 1.0, 0.496], ["C", 0.3333, 0.3333, 0.496], ["C", 0.5, 0.6667, 0.496], ["C", 0.5, 0.1667, 0.496], ["C", 0.6667, 0.5, 0.496], ["C", 0.8333, 0.8333, 0.496], ["C", 0.6667, 1.0, 0.496], ["C", 0.8333, 0.3333, 0.496], ["C", 0.0, 0.6667, 0.496], ["C", 0.0, 0.1667, 0.496], ["Si", 0.1667, 0.5, 0.4573], ["Si", 0.3333, 0.8333, 0.4573], ["Si", 0.1667, 1.0, 0.4573], ["Si", 0.3333, 0.3333, 0.4573], ["Si", 0.5, 0.6667, 0.4573], ["Si", 0.5, 0.1667, 0.4573], ["Si", 0.6667, 0.5, 0.4573], ["Si", 0.8333, 0.8333, 0.4573], ["Si", 0.6667, 1.0, 0.4573], ["Si", 0.8333, 0.3333, 0.4573], ["Si", 0.0, 0.6667, 0.4573], ["Si", 0.0, 0.1667, 0.4573], ["C", 0.1667, 0.6667, 0.4444], ["C", 0.3333, 0.0, 0.4444], ["C", 0.1667, 0.1667, 0.4444], ["C", 0.3333, 0.5, 0.4444], ["C", 0.5, 0.8333, 0.4444], ["C", 0.5, 0.3333, 0.4444], ["C", 0.6667, 0.6667, 0.4444], ["C", 0.8333, 0.0, 0.4444], ["C", 0.6667, 0.1667, 0.4444], ["C", 0.8333, 0.5, 0.4444], ["C", 0.0, 0.8333, 0.4444], ["C", 0.0, 0.3333, 0.4444], ["Si", 0.1667, 0.6667, 0.4058], ["Si", 0.3333, 0.0, 0.4058], ["Si", 0.1667, 0.1667, 0.4058], ["Si", 0.3333, 0.5, 0.4058], ["Si", 0.5, 0.8333, 0.4058], ["Si", 0.5, 0.3333, 0.4058], ["Si", 0.6667, 0.6667, 0.4058], ["Si", 0.8333, 0.0, 0.4058], ["Si", 0.6667, 0.1667, 0.4058], ["Si", 0.8333, 0.5, 0.4058], ["Si", 0.0, 0.8333, 0.4058], ["Si", 0.0, 0.3333, 0.4058], ["C", 1.0, 0.5, 0.3931], ["C", 0.1667, 0.8333, 0.3931], ["C", 0.0, 0.0, 0.3931], ["C", 0.1667, 0.3333, 0.3931], ["C", 0.3333, 0.6667, 0.3931], ["C", 0.3333, 0.1667, 0.3931], ["C", 0.5, 0.5, 0.3931], ["C", 0.6667, 0.8333, 0.3931], ["C", 0.5, 1.0, 0.3931], ["C", 0.6667, 0.3333, 0.3931], ["C", 0.8333, 0.6667, 0.3931], ["C", 0.8333, 0.1667, 0.3931], ["Si", 1.0, 0.5, 0.3544], ["Si", 0.1667, 0.8333, 0.3544], ["Si", 0.0, 0.0, 0.3544], ["Si", 0.1667, 0.3333, 0.3544], ["Si", 0.3333, 0.6667, 0.3544], ["Si", 0.3333, 0.1667, 0.3544], ["Si", 0.5, 0.5, 0.3544], ["Si", 0.6667, 0.8333, 0.3544], ["Si", 0.5, 1.0, 0.3544], ["Si", 0.6667, 0.3333, 0.3544], ["Si", 0.8333, 0.6667, 0.3544], ["Si", 0.8333, 0.1667, 0.3544], ["C", 0.1667, 0.6667, 0.3415], ["C", 0.3333, 0.0, 0.3415], ["C", 0.1667, 0.1667, 0.3415], ["C", 0.3333, 0.5, 0.3415], ["C", 0.5, 0.8333, 0.3415], ["C", 0.5, 0.3333, 0.3415], ["C", 0.6667, 0.6667, 0.3415], ["C", 0.8333, 0.0, 0.3415], ["C", 0.6667, 0.1667, 0.3415], ["C", 0.8333, 0.5, 0.3415], ["C", 0.0, 0.8333, 0.3415], ["C", 0.0, 0.3333, 0.3415], ["H", 0.1667, 0.6667, 0.3196], ["H", 0.3333, 0.0, 0.3196], ["H", 0.1667, 0.1667, 0.3196], ["H", 0.3333, 0.5, 0.3196], ["H", 0.5, 0.8333, 0.3196], ["H", 0.5, 0.3333, 0.3196], ["H", 0.6667, 0.6667, 0.3196], ["H", 0.8333, 0.0, 0.3196], ["H", 0.6667, 0.1667, 0.3196], ["H", 0.8333, 0.5, 0.3196], ["H", 0.0, 0.8333, 0.3196], ["H", 0.0, 0.3333, 0.3196], ["Si", 0.0076, 0.503, 0.9991], ["Si", 0.1657, 0.832, 0.003], ["Si", 0.0105, 0.0018, 0.9981], ["Si", 0.1606, 0.3285, 0.0009], ["Si", 0.3319, 0.6624, 0.0018], ["Si", 0.335, 0.1694, 0.0016], ["Si", 0.4934, 0.4972, 0.0017], ["Si", 0.6663, 0.8238, 0.9996], ["Si", 0.489, 0.9927, 0.9976], ["Si", 0.6728, 0.3406, 0.998], ["Si", 0.839, 0.6651, 0.0012], ["Si", 0.8245, 0.1567, 0.997], ["C", 0.1681, 0.666, 0.0143], ["C", 0.333, 0.0006, 0.0137], ["C", 0.1672, 0.1669, 0.0137], ["C", 0.3274, 0.495, 0.0143], ["C", 0.5016, 0.8325, 0.0118], ["C", 0.5039, 0.3349, 0.0125], ["C", 0.6673, 0.6611, 0.0135], ["C", 0.8357, 0.9962, 0.0102], ["C", 0.6611, 0.1638, 0.0095], ["C", 0.8389, 0.4989, 0.013], ["C", 0.9999, 0.8344, 0.0135], ["C", 0.9924, 0.3279, 0.0116], ["Si", 0.1664, 0.6659, 0.0521], ["Si", 0.334, 0.0004, 0.0517], ["Si", 0.1662, 0.1663, 0.0517], ["Si", 0.3317, 0.4986, 0.0521], ["Si", 0.5005, 0.8338, 0.0509], ["Si", 0.5014, 0.3338, 0.0513], ["Si", 0.6669, 0.6656, 0.0516], ["Si", 0.8344, 0.9995, 0.0503], ["Si", 0.6653, 0.1662, 0.05], ["Si", 0.8345, 0.4992, 0.0513], ["Si", 0.9996, 0.8341, 0.0517], ["Si", 0.9975, 0.332, 0.0507], ["C", 0.1667, 0.5, 0.0642], ["C", 0.3333, 0.8333, 0.0642], ["C", 0.1667, 1.0, 0.0642], ["C", 0.3333, 0.3333, 0.0642], ["C", 0.5, 0.6667, 0.0642], ["C", 0.5, 0.1667, 0.0642], ["C", 0.6667, 0.5, 0.0642], ["C", 0.8333, 0.8333, 0.0642], ["C", 0.6667, 1.0, 0.0642], ["C", 0.8333, 0.3333, 0.0642], ["C", 0.0, 0.6667, 0.0642], ["C", 0.0, 0.1667, 0.0642], ["Si", 0.1667, 0.5, 0.103], ["Si", 0.3333, 0.8333, 0.103], ["Si", 0.1667, 1.0, 0.103], ["Si", 0.3333, 0.3333, 0.103], ["Si", 0.5, 0.6667, 0.103], ["Si", 0.5, 0.1667, 0.103], ["Si", 0.6667, 0.5, 0.103], ["Si", 0.8333, 0.8333, 0.103], ["Si", 0.6667, 1.0, 0.103], ["Si", 0.8333, 0.3333, 0.103], ["Si", 0.0, 0.6667, 0.103], ["Si", 0.0, 0.1667, 0.103], ["C", 0.1667, 0.6667, 0.1159], ["C", 0.3333, 0.0, 0.1159], ["C", 0.1667, 0.1667, 0.1159], ["C", 0.3333, 0.5, 0.1159], ["C", 0.5, 0.8333, 0.1159], ["C", 0.5, 0.3333, 0.1159], ["C", 0.6667, 0.6667, 0.1159], ["C", 0.8333, 0.0, 0.1159], ["C", 0.6667, 0.1667, 0.1159], ["C", 0.8333, 0.5, 0.1159], ["C", 0.0, 0.8333, 0.1159], ["C", 0.0, 0.3333, 0.1159], ["Si", 0.1667, 0.6667, 0.1544], ["Si", 0.3333, 0.0, 0.1544], ["Si", 0.1667, 0.1667, 0.1544], ["Si", 0.3333, 0.5, 0.1544], ["Si", 0.5, 0.8333, 0.1544], ["Si", 0.5, 0.3333, 0.1544], ["Si", 0.6667, 0.6667, 0.1544], ["Si", 0.8333, 0.0, 0.1544], ["Si", 0.6667, 0.1667, 0.1544], ["Si", 0.8333, 0.5, 0.1544], ["Si", 0.0, 0.8333, 0.1544], ["Si", 0.0, 0.3333, 0.1544], ["C", 1.0, 0.5, 0.1672], ["C", 0.1667, 0.8333, 0.1672], ["C", 0.0, 0.0, 0.1672], ["C", 0.1667, 0.3333, 0.1672], ["C", 0.3333, 0.6667, 0.1672], ["C", 0.3333, 0.1667, 0.1672], ["C", 0.5, 0.5, 0.1672], ["C", 0.6667, 0.8333, 0.1672], ["C", 0.5, 1.0, 0.1672], ["C", 0.6667, 0.3333, 0.1672], ["C", 0.8333, 0.6667, 0.1672], ["C", 0.8333, 0.1667, 0.1672], ["Si", 1.0, 0.5, 0.2059], ["Si", 0.1667, 0.8333, 0.2059], ["Si", 0.0, 0.0, 0.2059], ["Si", 0.1667, 0.3333, 0.2059], ["Si", 0.3333, 0.6667, 0.2059], ["Si", 0.3333, 0.1667, 0.2059], ["Si", 0.5, 0.5, 0.2059], ["Si", 0.6667, 0.8333, 0.2059], ["Si", 0.5, 1.0, 0.2059], ["Si", 0.6667, 0.3333, 0.2059], ["Si", 0.8333, 0.6667, 0.2059], ["Si", 0.8333, 0.1667, 0.2059], ["C", 0.1667, 0.6667, 0.2188], ["C", 0.3333, 0.0, 0.2188], ["C", 0.1667, 0.1667, 0.2188], ["C", 0.3333, 0.5, 0.2188], ["C", 0.5, 0.8333, 0.2188], ["C", 0.5, 0.3333, 0.2188], ["C", 0.6667, 0.6667, 0.2188], ["C", 0.8333, 0.0, 0.2188], ["C", 0.6667, 0.1667, 0.2188], ["C", 0.8333, 0.5, 0.2188], ["C", 0.0, 0.8333, 0.2188], ["C", 0.0, 0.3333, 0.2188], ["H", 0.1667, 0.6667, 0.2407], ["H", 0.3333, 0.0, 0.2407], ["H", 0.1667, 0.1667, 0.2407], ["H", 0.3333, 0.5, 0.2407], ["H", 0.5, 0.8333, 0.2407], ["H", 0.5, 0.3333, 0.2407], ["H", 0.6667, 0.6667, 0.2407], ["H", 0.8333, 0.0, 0.2407], ["H", 0.6667, 0.1667, 0.2407], ["H", 0.8333, 0.5, 0.2407], ["H", 0.0, 0.8333, 0.2407], ["H", 0.0, 0.3333, 0.2407], ["O", 0.8023, 0.7708, 0.8167], ["O", 0.752, 0.7357, 0.8878], ["Si", 0.8312, 0.3581, 0.6103], ["Si", 0.2901, 0.8922, 0.9472], ["Si", 0.3065, 0.2668, 0.6598], ["O", 0.4794, 0.1491, 0.8583], ["O", 0.6986, 0.3776, 0.9647], ["O", 0.6592, 0.0676, 0.7947], ["O", 0.6867, 0.6258, 0.6368], ["O", 0.0464, 0.5703, 0.7699], ["O", 0.9035, 0.6237, 0.7398], ["O", 0.3571, 0.1672, 0.6756], ["O", 0.2068, 0.8514, 0.677], ["O", 0.8644, 0.5375, 0.9189], ["O", 0.165, 0.8316, 0.9702], ["Si", 0.9297, 0.6347, 0.7733], ["O", 0.849, 0.6665, 0.5945], ["O", 0.5448, 0.0946, 0.644], ["Si", 0.6619, 0.9242, 0.8526], ["O", 0.7956, 0.5311, 0.7923], ["O", 0.176, 0.6434, 0.645], ["O", 0.6015, 0.357, 0.8971], ["O", 0.2627, 0.352, 0.6817], ["Si", 0.2049, 0.101, 0.9462], ["Si", 0.3148, 0.8371, 0.6993], ["O", 0.3073, 0.163, 0.5932], ["O", 0.7262, 0.1664, 0.6885], ["O", 0.0145, 0.1856, 0.7082], ["O", 0.0238, 0.3605, 0.6709], ["Si", 0.5154, 0.538, 0.6286], ["Nb", 0.6745, 0.031, 0.6226], ["O", 0.6455, 0.8008, 0.7784], ["O", 0.0595, 0.9525, 0.8307], ["Nb", 0.758, 0.0075, 0.7742], ["O", 0.793, 0.1241, 0.964], ["O", 0.2054, 0.2224, 0.9263], ["Si", 0.6567, 0.8011, 0.9028], ["O", 0.0524, 0.0176, 0.9647], ["Si", 0.5722, 0.6376, 0.9488], ["O", 0.8803, 0.2139, 0.7573], ["Si", 0.7772, 0.5293, 0.9465], ["O", 0.5602, 0.5487, 0.8054], ["Nb", 0.5269, 0.1506, 0.6777], ["O", 0.6811, 0.1345, 0.9144], ["O", 0.8618, 0.6611, 0.9684], ["O", 0.6654, 0.8827, 0.5947], ["Si", 0.1221, 0.3084, 0.935], ["O", 0.8405, 0.4858, 0.6339], ["Si", 0.6367, 0.7232, 0.8076], ["O", 0.9781, 0.4701, 0.5932], ["Si", 0.1915, 0.5967, 0.9465], ["O", 0.1673, 0.3102, 0.5933], ["O", 0.8125, 0.3719, 0.8711], ["Si", 0.1222, 0.3468, 0.695], ["O", 0.7647, 0.9442, 0.9209], ["O", 0.8304, 0.9728, 0.8559], ["O", 0.9582, 0.701, 0.8685], ["O", 0.5677, 0.2979, 0.8072], ["Nb", 0.7961, 0.5404, 0.881], ["O", 0.7354, 0.9668, 0.6476], ["O", 0.2151, 0.7493, 0.7249], ["O", 0.4466, 0.998, 0.705], ["Si", 0.084, 0.7095, 0.6614], ["Si", 0.1665, 0.1666, 0.606], ["O", 0.244, 0.7464, 0.9294], ["Nb", 0.5272, 0.1122, 0.8219], ["O", 0.4232, 0.6076, 0.6417], ["O", 0.819, 0.182, 0.5932], ["O", 0.7124, 0.9782, 0.7341], ["O", 0.6973, 0.5053, 0.8453], ["Si", 0.8368, 0.6366, 0.6269], ["O", 0.0589, 0.9923, 0.8906], ["O", 0.0047, 0.8023, 0.7828], ["O", 0.9841, 0.752, 0.6428], ["Si", 0.9594, 0.8911, 0.8042], ["O", 0.9824, 0.5872, 0.684], ["O", 0.0214, 0.0249, 0.5939], ["O", 0.3224, 0.6496, 0.9687], ["O", 0.4428, 0.3785, 0.6415], ["O", 0.2021, 0.837, 0.5942], ["Nb", 0.6342, 0.2192, 0.8839], ["O", 0.3349, 0.1798, 0.9686], ["O", 0.446, 0.9666, 0.9642], ["O", 0.6554, 0.7864, 0.967], ["Nb", 0.8381, 0.1631, 0.7215], ["O", 0.4216, 0.8444, 0.6329], ["Nb", 0.0465, 0.5648, 0.7317], ["O", 0.9267, 0.0082, 0.7882], ["O", 0.0408, 0.524, 0.9654], ["O", 0.2592, 0.0031, 0.9297], ["O", 0.3359, 0.6881, 0.5912], ["O", 0.5767, 0.8478, 0.8804], ["Si", 0.6553, 0.47, 0.8134], ["O", 0.663, 0.572, 0.9346], ["O", 0.1883, 0.4763, 0.9259], ["O", 0.1731, 0.171, 0.6388], ["Si", 0.348, 0.8353, 0.6033], ["O", 0.3675, 0.9752, 0.8099], ["O", 0.9602, 0.2225, 0.923], ["Si", 0.7959, 0.1026, 0.9309], ["O", 0.1391, 0.3169, 0.968], ["O", 0.4704, 0.505, 0.9688], ["Nb", 0.8516, 0.3772, 0.674], ["O", 0.6858, 0.3327, 0.5935], ["O", 0.652, 0.0689, 0.8482], ["Nb", 0.9482, 0.8856, 0.8654], ["O", 0.377, 0.7421, 0.6836], ["O", 0.5011, 0.5206, 0.5956], ["O", 0.5217, 0.6869, 0.9218], ["O", 0.8072, 0.2535, 0.637], ["O", 0.1556, 0.4705, 0.7177], ["O", 0.6594, 0.3533, 0.6778], ["Si", 0.3474, 0.6963, 0.6519], ["O", 0.8788, 0.377, 0.7152], ["O", 0.4848, 0.9879, 0.5913], ["O", 0.5802, 0.799, 0.8291]]}, "definitions": "The barrier for holes is the channel's valence edge less the insulator's, and that for electrons is the insulator's conduction edge less the channel's. By our own rule, the glass's valence edge passes over one filled level for every 20 anions, which in oxides usually puts it 0.2 to 0.7 eV under the highest, and with nitrogen can put it further. Its conduction edge passes over up to as many empty levels that are spread over fewer than ten atoms.", "run_times": ["r²SCAN and HSE06 on the channel's crystal (8 atoms): 8 s on 16 vCPUs (Intel Xeon).", "melt, quench and vibrations of the glass with PET-MAD, 6 runs (107 atoms): 1,964 to 2,079 s each on 4 vCPUs (AMD EPYC).", "r²SCAN relaxation of the glass in the DFT code, 6 runs (107 atoms): 195 to 845 s each on 16 vCPUs (AMD EPYC).", "levels of the glass in the DFT code, once with HSE06 and twice with dielectric-dependent PBE0, 6 runs (107 atoms): 280 to 565 s each on 16 vCPUs (AMD EPYC, Intel Xeon).", "melt and quench of the insulator on the channel with PET-MAD, 10 runs (284 atoms): 806 to 1,575 s each on 16 vCPUs (AMD EPYC, Intel Xeon).", "r²SCAN relaxation of the stack in the DFT code, 10 runs (380 atoms): 199 to 353 s each on 16 vCPUs (AMD EPYC, Intel Xeon)."]}